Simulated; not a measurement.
{"formula": "Bi2MnGaO6", "space_group": "P1", "property": "dielectric response", "method": {"name": "r²SCAN+U (U = 1.7 eV on Mn) finite displacements for the vibrations and the Born charges, by forces and Berry phases, and HSE06 perturbation theory for the electronic permittivity, at 0 K, in its magnetic order", "program": "dft", "known_error": "In our tests of this method on magnetic insulators in which HSE06 gave a value, most of them with a U, the electronic permittivity was typically 5% from the measured one (12 crystals, whose mean errors reached 10%), and the static one typically 7% (15, many measured at room temperature, whose mean errors reached 21%)."}, "notes": ["Perturbation theory here doesn't take r²SCAN with spin, so the electronic permittivity is HSE06's, on the same structure.", "r²SCAN can greatly overstate the polar distortion of a salt of Pb or Bi, and the frequencies and the static permittivity may then be well off.", "The indices and the reflectance, at normal incidence, hold well below the gap and above the vibrations, and the polarisability is by Clausius and Mossotti's relation. A single permittivity is a mean over directions, and the single index and the reflectance follow from the mean electronic permittivity. The principal indices are listed lowest first, and the birefringence is their spread.", "Tensors have x along a and y in the plane of a and b, and a Born tensor is that of the atom at its site's listed position, with a row for each direction of the field. An element's sites are numbered in the structure's order.", "The listed frequencies are harmonic, at Γ and transverse, with each degenerate set given once. Stability away from Γ wasn't calculated.", "The static permittivity is for a cell that keeps its shape, so it leaves out any part from a piezoelectric strain.", "The values leave out spin–orbit coupling.", "The remaining notes are on the crystal's structure and ground state.", "In our tests on oxides, the gap in r²SCAN with a U missed measured ones by 0.5 eV on average, and was about as often too wide as too narrow.", "r²SCAN+U can choose the wrong magnetic order, or give one to a crystal that really has none."], "caution": "Some of these results are doubtful; see the notes after them.", "values": {"static_permittivity": 41.1, "electronic_permittivity": 5.64, "ionic_permittivity": 35.5, "refractive_index": 2.38, "principal_refractive_indices": [2.265, 2.407, 2.449], "birefringence": 0.183, "reflectance_below_the_gap": 0.166, "electronic_polarisability_Å3_per_formula_unit": 18.0, "static_permittivity_tensor": [[66.8, 6.4, 0], [6.4, 33.1, -3.1], [0, -3.1, 23.5]], "electronic_permittivity_tensor": [[5.97, 0.04, -0.08], [0.04, 5.78, -0.13], [-0.08, -0.13, 5.16]], "born_charges_e": [{"site": "Bi1", "mean": 4.55, "tensor": [[4.59, -0.15, 0.45], [0.15, 4.8, -0.05], [-0.02, -0.24, 4.27]]}, {"site": "Bi2", "mean": 4.55, "tensor": [[5.07, 0.36, -0.54], [-0.13, 4.43, -0.38], [-0.14, -0.18, 4.16]]}, {"site": "Mn", "mean": 3.25, "tensor": [[3.71, 0, 0], [0.06, 3.43, -0.07], [-0.12, -0.06, 2.61]]}, {"site": "Ga", "mean": 3.73, "tensor": [[3.88, -0.2, -0.1], [0.19, 3.91, -0.13], [-0.14, -0.05, 3.4]]}, {"site": "O1", "mean": -2.61, "tensor": [[-3.02, 0.63, -0.23], [0.73, -2.02, 0], [-0.07, -0.24, -2.78]]}, {"site": "O2", "mean": -2.76, "tensor": [[-2.76, 0.59, 0.16], [0.56, -2.95, 0.19], [0.39, 0.39, -2.59]]}, {"site": "O3", "mean": -2.76, "tensor": [[-3.0, -0.63, -0.12], [-0.77, -2.95, 0.02], [-0.22, 0.21, -2.34]]}, {"site": "O4", "mean": -2.67, "tensor": [[-3.06, 0.08, -0.06], [0.04, -2.97, 0.2], [0.04, 0.18, -1.99]]}, {"site": "O5", "mean": -2.69, "tensor": [[-3.04, -0.18, 0.42], [-0.09, -3.12, 0.36], [0.01, 0.13, -1.91]]}, {"site": "O6", "mean": -2.59, "tensor": [[-2.37, -0.52, 0.05], [-0.75, -2.55, -0.13], [0.29, -0.14, -2.84]]}], "infrared_active_frequencies_cm-1": [68, 90, 103, 123, 148, 162, 217, 225, 240, 249, 266, 282, 301, 307, 319, 341, 344, 367, 383, 397, 407, 440, 483, 530, 570, 581, 681], "permittivity_that_each_adds": [11.2, 2.14, 2.95, 2.3, 2.67, 2.58, 0.44, 0.87, 1.56, 1.94, 0.27, 0.76, 0.37, 2.04, 0.84, 0.92, 0.44, 0.06, 0.01, 0.24, 0.24, 0.08, 0.02, 0.06, 0.26, 0.21, 0.0], "other_optical_frequencies_cm-1": [], "highest_polar_longitudinal_frequency_cm-1": 682}, "structure": {"cell": {"a": 5.39, "b": 5.477, "c": 5.622, "alpha": 118.25, "beta": 117.44, "gamma": 90.56}, "sites": [["Bi", "1a", 0, 0, 0], ["Bi", "1a", 0.4783, 0.4956, 0.9888], ["Mn", "1a", 0.7627, 0.3367, 0.5541], ["Ga", "1a", 0.273, 0.8328, 0.5583], ["O", "1a", 0.0665, 0.1557, 0.5666], ["O", "1a", 0.106, 0.6539, 0.113], ["O", "1a", 0.4462, 0.1094, 0.0482], ["O", "1a", 0.5382, 0.6084, 0.6535], ["O", "1a", 0.6004, 0.1266, 0.6665], ["O", "1a", 0.9668, 0.6432, 0.5616]], "relaxed_in": "r²SCAN+U (U = 1.7 eV on Mn)", "starting_structure": "a calculated one from the Alexandria database"}, "ground_state": {"method": "r²SCAN+U", "program": "dft", "energy_above_hull_meV_per_atom": 48, "magnetic_order": "ferromagnetic"}, "notes_on_the_results": {"notes": ["Of the 35.5 that the ions add to the mean permittivity, 11.2 comes from the vibration at 68 cm⁻¹ (kinetic energy 78% Bi and 15% O) and 2.95 from that at 103 cm⁻¹ (71% Bi, 15% O and 10% Ga). The polar vibrations' mean frequency, weighted by what each adds and taken over inverse squares, is 100 cm⁻¹.", "The lowest optical vibration's kinetic energy is 78% Bi and 15% O, and the highest one's 100% O.", "Where the gap without exact exchange is narrow or closed, as it is here, HSE06's electronic permittivity can be far off.", "For comparison, the crystal was relaxed again and calculated wholly in PBEsol, with a U of 3.9 eV on Mn. Its volume there is 1.1% smaller. Its gap on the k-mesh is then 0.94 eV. That gives a mean electronic permittivity of 7.21 and a static one of 38.2, with the lowest vibration at 79 cm⁻¹. That relaxation, and any run in PBEsol with phonons or Berry phases, count in this record's times, but not in its values.", "The remaining notes are on the crystal's structure and ground state.", "The gap depends on the magnetic order: on the k-points of the final runs in r²SCAN+U, an order with opposed spins at +3.8 meV per Mn has a gap about 0.4 eV wider than the given order's."]}, "run_times": {"this_property": ["r²SCAN+U finite-difference Γ-point phonons with their ground state (10 atoms, 210 k-points, spin-polarised): 12 min on 16 vCPUs (Intel Xeon).", "r²SCAN+U single point with Berry-phase polarisation, 61 runs (10 atoms, 7×7×7 k-mesh, spin-polarised): 14 to 53 s each on 16 vCPUs, summing to 28 min.", "HSE06 single point (10 atoms, 4×4×4 k-mesh, spin-polarised): 4.9 min on 16 vCPUs (Intel Xeon).", "HSE06 DFPT permittivity and Born charges with their ground state (10 atoms, 4×4×4 k-mesh, further k-points of its own for the field's response, spin-polarised): 14 min on 16 vCPUs (Intel Xeon).", "PBEsol+U single point, 4 runs (10 atoms, spin-polarised): from 16 s (48 k-points, light settings) to 28 s (80 k-points) on 4 vCPUs (Intel Xeon), summing to 89 s.", "PBEsol+U single point, 2 runs (10 atoms, spin-polarised): 13 s (384 k-points) and 17 s (7×7×7 k-mesh) on 16 vCPUs.", "PBEsol+U search for the lowest filling of the orbitals, 2 runs (10 atoms, 3×3×3 k-mesh, spin-polarised, light settings): 13 to 15 s each on 4 vCPUs (Intel Xeon).", "PBEsol+U relaxation, 2 runs (10 atoms, spin-polarised): 20 s (175 k-points, 2 steps) and 24 s (80 k-points, 8 steps) on 16 vCPUs (Intel Xeon).", "PBEsol+U single point with band energies, 3 runs (10 atoms, 7×7×7 k-mesh, spin-polarised): from 13 s (bands at 30 k-points) to 22 s (bands at 507 k-points) on 16 vCPUs (AMD EPYC), summing to 49 s.", "PBEsol+U DFPT Γ-point phonons, permittivity and Born charges with their ground state (10 atoms, 210 k-points, further k-points of its own for the field's response, spin-polarised): 2.4 min on 16 vCPUs (Intel Xeon).", "Together these used 17 vCPU-hours."]}}